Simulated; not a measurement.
{"formula": "Sr3Mn2N4", "space_group": "Pnna", "property": "orbital make-up of the electronic states", "method": {"name": "r²SCAN, with Löwdin's projections of the states", "program": "our DFT code", "known_error": "In our tests on 61 crystals, our DFT code and VASP agreed within 0.05 eV on a centre and 1 point on a share nine times in ten, but another choice of orbitals often changes a share by 10 to 60% of itself, and typically moves a centre by 0.1 eV, or by 0.3 for an early metal's d and 0.7 for a metal's p."}, "notes": ["Our DFT code projects the states on free atoms' orbitals, made orthogonal by Löwdin's method, and our own script averages over energy, so counts and shares are approximate.", "A shell's centre is the mean energy of the middle 80% of its filled states, over all its element's atoms, and its marks are the means around their 10% and 90% points. Its count includes its share of the bonds, so a formally empty shell has one too.", "What a shell has below the lowest energy that is counted, as in the 2s bands of N, O and F, is left out, so its count can be short.", "Energies are from the valence-band top, and states are counted down to −12 eV. A shell may have gaps between its marks, so its centre is a mean and needn't be a level. Weight in a distant band can pull a mark far out, and the centre too.", "The shares of the highest filled and the lowest empty state are means over any states that are degenerate with them. Those within 0.3 eV can differ, since a flatter band nearby can outweigh that state.", "The rest of the states lies in shells that aren't named, such as most elements' outer s, or in no orbital, as between the atoms. Most metals' empty p shells aren't projected on, so their neighbours' counts and shares take in part of that weight.", "The empty d shell of Sr is projected on for the shares, and not for the counts.", "The d shell of Sr is wide enough to take in part of the neighbours' states, so its weight in the filled states can be too high.", "The remaining notes are on the crystal's structure and ground state.", "r²SCAN can choose the wrong magnetic order, or give one to a crystal that really has none."], "caution": "The crystal's structure or ground state is in some doubt; see the notes after the results.", "structure": {"cell": {"a": 5.852, "b": 10.029, "c": 9.561}, "sites": [["Sr", "4c", 0.25, 0, 0.0993], ["Sr", "8e", 0.1075, 0.1581, 0.4151], ["Mn", "4c", 0.25, 0, 0.7659], ["Mn", "4d", 0.6323, 0.25, 0.25], ["N", "8e", 0.0138, 0.0818, 0.666], ["N", "8e", 0.1397, 0.6382, 0.6304]], "relaxed_in": "r²SCAN", "starting_structure": "a calculated one from the Materials Project"}, "values": {"filled_shells": {"Mn 3d": {"electrons_per_atom": 5.3, "centre_eV": -3.09, "lower_mark_eV": -5.1, "upper_mark_eV": -0.6}, "N 2p": {"electrons_per_atom": 4.5, "centre_eV": -3.65, "lower_mark_eV": -5.0, "upper_mark_eV": -1.3}}, "shares_within_0.3_eV_of_the_valence_band_top_percent": {"Mn 3d": 42, "N 2p": 40, "Sr 4d": 12, "the rest": 6}, "shares_within_0.3_eV_of_the_conduction_band_bottom_percent": {"Mn 3d": 45, "N 2p": 24, "Sr 4d": 23, "the rest": 8}, "shares_of_the_highest_filled_state_percent": {"N 2p": 49, "Mn 3d": 38, "Sr 4d": 8, "the rest": 5}, "shares_of_the_lowest_empty_state_percent": {"Mn 3d": 46, "Sr 4d": 25, "N 2p": 21, "the rest": 8}}, "ground_state": {"method": "r²SCAN", "program": "our DFT code", "energy_above_hull_meV_per_atom": 9, "magnetic_order": "antiferromagnetic"}, "notes_on_the_results": {"notes": ["The remaining notes are on the crystal's structure and ground state.", "Without a U, the gap in r²SCAN of a compound with moments on an open d shell can be several times too narrow."]}, "run_times": {"this_property": ["Our DFT code, r²SCAN single point with density of states, 2 runs (72 atoms, 3×3×3 k-mesh, 6×6×6 k-mesh for the density of states, spin-polarised): 8.0 to 12 min each on 16 vCPUs (AMD EPYC).", "Of these, the runs added for the analysis of the shells (methods run: r²SCAN) used 2.1 vCPU-hours.", "Of these, the runs added for the analysis of the band edges (methods run: r²SCAN) used 3.1 vCPU-hours.", "A calculation may also rest on runs that weren't added for it."]}}